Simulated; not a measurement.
{"film": "Rh", "face": "Rh(100)", "precursor": "Rh(CH2CHCH2)3", "co_reactants": ["H2"], "about": "A calculated cycle of thermal atomic layer deposition (ALD), in growth on one face of the film itself, so it says nothing of nucleation on another material. Its values are calculated, and use a measurement only where they say so. The precursor and the process may never have been tried, and volatility wasn't calculated. * marks an adsorbed species, (g) a gas and (s) a solid. Formulas show which atoms are joined, and no multiple bonds.", "caveat": "In rev-vdW-DF2's tests of this slab with Cl, CO and an adatom, a finer k-mesh than the energies' moved an energy of adsorption by up to 0.01 eV (0.6%), a wider cell (where the site was the same) by 0.007 eV (0.4%), and more held layers by 0.02 eV (1.1%), where the percentages are of those energies' mean size.", "series": ["Thermal ALD on Rh(100) with H2, in which the metal's precursor changes", "Thermal ALD on Rh(100) from Rh(CH2CHCH2)3, in which the co-reactant changes", "Thermal ALD from Rh(CH2CHCH2)3 and H2, in which the film or its face changes"], "conditions": "Rh(CH2CHCH2)3 at 10 Pa for 2 s, then H2 at 100 Pa for 10 s, each followed by 5 s in vacuum.", "method": {"slab": "The slab was cut from the crystal at rev-vdW-DF2's lattice (a = 3.811 Å), and is 7.6 Å thick, with its lowest 60% of atoms held. In rev-vdW-DF2 its surface energy is 14% above that of the lowest face that was tried, (111).", "dft": "Plane-wave PAW DFT in our DFT code. Each adsorbed fragment and each step was calculated alone on a slab about 11 to 14 Å wide. Learned potentials proposed poses and paths, and rev-vdW-DF2 gave the structures and the adsorbates' harmonic vibrations. r²SCAN+rVV10, optB88-vdW and RPBE are single points on those. optB88-vdW is close kin to rev-vdW-DF2, so their agreement shows little. RPBE has no dispersion, and can leave a molecule unbound on those structures, which acts as a false barrier to its landing, so its kinetics means little for bulky precursors.", "network": "The steps were listed by rule: the loss of each ligand, the scissions of small fragments, chosen transfers of H and of ligands, and the ways to volatile products. A step outside that list may be faster. A metal complex or silane that any of our cycles doses is taken only in the pose in which it lands, even where a step makes it on the face. Some have a form that is lower by 0.2 to about 2 eV, so such a step can be far too slow. A larger ligand breaks down only by the one or two routes that a rough search with the learned potential PET-MAD found easiest, and takes H in one order. That choice matters: for one Ru precursor, adding other cycles' carbon fragments cut the growth 7 to 600 times, and the precursor's own deposition thousands of times.", "rates": "Harmonic transition-state theory, on the adsorbates' own modes less a saddle's lowest, with those under 50 cm⁻¹ raised to that, and ideal gases with their full entropy. There's no tunnelling, and equivalent paths count once. Diffusion and a molecule's landing in its adsorbed state are assumed to have no barrier. An atom joins or leaves a solid, with no barrier, as a bare adatom. On a flat face a lone one usually lies well above the solid, so the last ligand may leave more easily at a real step or island. A metal atom can also do so with one of the face's O, as at a kink, and in a further run with one halogen. Either can give etching, which may or may not be real. Where DFT's layers of a compound film's own elements, or of Al or Zn, gather into islands, atoms also pass straight between those and the solids, which can speed etching as well as growth, though a step's values are a lone adatom's. Other atoms first have to leave theirs.", "simulation": "Our own mean-field rate equations, with 15 sites a nm² and nothing fitted to measurements, ran from the clean face for up to 100 cycles. Residues can go on building up for thousands, so even a growth that isn't marked as still changing may later fall, or stop. By-products never return, one with a metal, Si or B but no C or H leaves no faster than its vapour pressure in that functional allows (where it isn't also a reactant, and the calculated solids and 100 Pa of O2 can make it up; RPBE's is often many powers of ten above the others', and can give false etching), and the face keeps its structure. In a cycle, residues stay on top and block the face, and a solid that their chemical potentials favour is only noted. The precursor was also run by itself, on the steps that all its cycles on this face share, and once more with its metal's carbides, nitrides, oxides and phosphides free to grow and one atomic layer of the film within reach. Any carbon of its own can also become graphite, with no barrier, in a third such run, and in no other. In those three its own O, and its N except on a nitride, are crowded as its other fragments are. No other solid has a surface of its own, so the model can miss the growth of an oxide that ends a real window. The cycles ended sooner only where they repeated exactly, or were very slow to integrate. Any others are marked as still changing if their deposit varied by over 5% plus 0.005 atoms a nm² in the last 30, unless they swing. A swing's mean can depend on the time steps. Bare foreign adatoms that are under 1e-20 a site name no solid, unless the face also holds islands of them, or bare carbon chains.", "crowding": "A fragment's binding weakens as in DFT's layers of it, or of one with the same two or more atoms other than H, and steeply beyond the densest, which a small cell can make too sharp for a large ligand. Any other, and NH3, is raised by the layer's spreading pressure times its van der Waals footprint, and if it's volatile by at most its binding. Any attraction in DFT's layers is left out, unless single atoms gather into islands. A gas with a calculated vapour pressure counts as volatile above 1e-4 Pa, a sharp switch that can itself start or stop the growth. Only this cycle's own layers lend their curves, so another cycle on this face may crowd the same fragment differently. A molecule that may lie on top of the layer takes almost no room, so one that evaporates slowly can pile up past a layer. A metal complex's saddle is raised as its reactants are, and any other by the mean of its two sides. There are no hydrogen bonds between unlike species, so NH3 and H2O are hindered too much. In 5678 of our rev-vdW-DF2 calculations of a fragment or a saddle in a layer of another, made after this rule was chosen, the mean rise was 0.52 eV, and 0.80 eV by this rule, whose mean error was 0.50 eV (77% of the rises' mean size). 40% of those layers were of O, CO, Cl or F, and 75% on pure metals. A full layer can jam, since a step's products need their whole size in it, which can give a false lack of growth. Growth can be very sensitive to those sizes: making one residue 7% smaller cut one cycle's a hundredfold, and giving fragments that differ only in H their own sizes, in place of one, moved some onsets by over 200 K, in several functionals alike. The model also assumes that H crowds only H, that bare metal atoms crowd only each other, that a co-reactant's own O, N, halogen, Si, B, Al or Zn species crowd only each other (but for O beside a halide or oxide precursor), and that all the rest crowd each other. In DFT's layers those groups do crowd each other. The assumption stands in for a real layer's defects and for reactions on top of it, so the groups' amounts can add up to more than a real face holds. One further run has a single group. Where a layer was calculated in two cells, and its lone fragment binds more strongly in the wider one than in the narrower, that gain is left out, as is any smaller repulsion."}, "checks_against_measurements": ["This model missed our pass mark against published processes (70% of each outcome right, and temperatures within 50 K, better than guessing their median and 75% in order). So did an earlier version, whose cases guided its changes. It ran at its own doses, on flat faces, and is fitted to no case, but wasn't built blind to any. Growth counted, self-limited or not, at any temperature that the paper tried, unless one foreign solid stayed favoured. The figures are rev-vdW-DF2's. Its new cases are too few for a pass. Of 6 processes that grew the metal, it grew it in 3, but all of those are just old cases with one more dose. In 6 that grew an oxide or a nitride, it grew no metal, but nothing else either. For 7 precursors, its temperatures of decomposition were a mean 219 K from the published ones (42% of the absolute temperature; +162 K with its sign), or 120 K (23%; +40 K) if their carbon can become graphite, against 85 K for guessing their median. Many of the published ones are only upper bounds, and one is disputed. On the old cases, which are no test of the changes, it grew the metal in 19 of the 24 that did (RPBE in 4, and rev-vdW-DF2 in 2 if every adsorbate crowds every other), and wrongly in 3 of the 11 that didn't. It was off by 78 K (16%; +58 K) in 18 lowest reported temperatures of growth, against 47 K for guessing, and by 267 K (50%; +255 K) in 8 of decomposition, or 126 K (24%; +37 K) with graphite, against 86 K. Temperatures outside 50 to 650 °C count as those ends, and without graphite 9 of the 15 precursors didn't decompose below 650 °C. Most of the processes that grew the metal burn the ligands of Ru, Rh or Ir, and none confirms the model's growth from a chloride, or of a silicide or an aluminide.", "The model also missed our pass mark on published processes for Co, Cu, Ni, Pt, W and four nitrides, with no silicide or aluminide among them. They were listed beforehand, but the model was then changed after runs on closely related cycles, and a few weren't calculated. In rev-vdW-DF2 it grew the metal in 13 of 15 that did (7 if every adsorbate crowds every other, and 4 in RPBE), though two of those were only a Cu precursor's own decomposition. The count stayed at 13 until more of nitrogen's steps were added, which made it 14, but that came after these results had been seen, so the gain is no test. It grew the metal in just 2 of 12 more that had been set aside as poorer tests. It grew a conducting nitride in 2 of 10 that did, and only from 450 °C. Of 28 that gave an oxide, another nitride or nothing, it wrongly grew the conductor in 11 (4 with that crowding), and nothing in 14. With O₂ or O₃ as the only co-reactant, all 12 processes of Co, Cu, Ni and W really gave oxides, but it gave the metal in 7. It was off by a mean 122 K (23% of the absolute temperature; +89 K with its sign) in 11 lowest reported temperatures of growth, most of all on the nitrides, against 79 K for guessing their median. In 11 temperatures of decomposition, many only bounds and none on Cu or Ni, it was off by 264 K (51%; +264 K), or 135 K (26%; +84 K) with graphite, against 66 K. Those figures count as 650 °C the 2 that didn't grow below that, and the 7 that didn't decompose (1 with graphite).", "Against the tabulated enthalpies of 26 whole reactions of 12 precursors (halides, carbonyls and RuO₄), for each molecule of precursor, the mean absolute error was 1.57 eV (47% of the mean size) in rev-vdW-DF2, 1.59 (47%) in r²SCAN+rVV10, 1.94 (57%) in optB88-vdW and 1.76 (52%) in RPBE. Every one was too far uphill in every method, so the methods' spread doesn't show this error. VASP repeated three of them in all but RPBE, and was a further 0.05 to 0.36 eV uphill (2% to 13% of the error). In rev-vdW-DF2, 93 differences between them of over 0.3 eV (5.1 on average) were 15% off, and 95% had the right sign. So rev-vdW-DF2 missed our pass mark (0.5 eV and 15%). For 3 that burn two precursors' ligands, the mean absolute error was 5.53 eV (8.9% of the mean size) in rev-vdW-DF2, 4.46 (7.1%) in r²SCAN+rVV10, 5.67 (9.1%) in optB88-vdW and 4.88 (7.8%) in RPBE. So rev-vdW-DF2 missed our pass mark (the same).", "Against 15 barriers of small molecules on Ru, Rh, Ir and NiAl, derived from measurements (three are those of functionals that match molecular beams, one of them RPBE), the mean absolute error was 0.41 eV (46% of the mean size) in rev-vdW-DF2, 0.50 (55%) in r²SCAN+rVV10, 0.35 (39%) in optB88-vdW and 0.16 (18%) in RPBE. On average rev-vdW-DF2 put the 7 from the gas 0.56 eV (77%) too low, the 5 splittings on the surface 0.29 eV (31%) too low and the 3 recombinations 0.28 eV (22%) too high. In rev-vdW-DF2, 29 differences between them of over 0.2 eV (0.87 on average) were 58% off, and 86% had the right sign. So rev-vdW-DF2 missed our pass mark (0.2 eV and 25%, with differences under 50% off and 85% right in sign). RPBE met it. Trends between faces are barely tested. No measured case had a halogen, a precursor or a large ligand, or was on Mo or a silicide.", "Against 9 binding energies of H, O and small molecules on Ru, Rh and Ir, derived from measurements, the mean absolute error was 0.33 eV (29% of the mean size) in rev-vdW-DF2, 0.49 (43%) in r²SCAN+rVV10, 0.33 (29%) in optB88-vdW and 0.29 (25%) in RPBE. In rev-vdW-DF2, all of them were too strong. RPBE's error is mostly that of NH₃ and two alkanes, which it binds too weakly or not at all. In rev-vdW-DF2, 7 differences between them of over 0.2 eV (0.61 on average) were 25% off, and 100% had the right sign. So rev-vdW-DF2 missed our pass mark (0.2 eV and 25%, with differences under 50% off and 85% right in sign). Trends between faces are barely tested. No measured case had a halogen, a precursor or a large ligand, or was on Mo or a compound."], "this_network": {"fragments": 32, "steps": {"with a saddle": 47, "with no saddle on their lowest proposed path": 1}, "layers": 7}, "how_steps_are_given": "Each functional's list is the reaction energy and the barrier (electronic, in eV), and log10 of the rate constant per second at 200, 300 and 400 °C. All are for the bare face, and count from reactants that lie apart, so crowding changes them. A rate is the constant times each reactant's coverage, and a landing's is for one site at its dose's pressure. The bonds and the prefactor are rev-vdW-DF2's, and the prefactor goes with the electronic barrier at 300 °C. The lists of fastest steps rank only scissions, chosen transfers and desorption, and not additions or most other reverse steps, which may be faster.", "cycle": {"simulation": "rev-vdW-DF2's at 250 °C", "outcome": "self-limited growth", "its last cycle's balance for each Rh atom, to two figures, without traces but with side reactions, which an endless supply of gas can make huge": "Rh(CH2CHCH2)3(g) + 7.1 H2(g) → Rh(s) + 1.7 C2H4(g) + 5.6 CH4(g)", "route": "One closed route along that cycle's net flows, for one unit of Rh. Others run beside it, so its net reaction needn't be the balance.", "net": {"reaction": "Rh(CH2CHCH2)3(g) + 21/2 H2(g) → Rh(s) + 9 CH4(g)", "electronic energy, and free energy at 200, 300 and 400 °C with each gas at 1 bar, in eV": {"rev-vdW-DF2": [-10.44, -7.94, -7.73, -7.49], "r²SCAN+rVV10": [-11.49, -8.99, -8.79, -8.54], "optB88-vdW": [-10.36, -7.87, -7.66, -7.41], "RPBE": [-11.5, -9.0, -8.79, -8.55]}, "agreement": "The functionals agree on the sign at 300 °C, where they differ by up to 1.13 eV, or 14% of its mean size.", "by_other_methods": {"about": "Enthalpy at 298 K, partly from measurement. The gases and the solid's free atoms are in each method, in Gaussians, with rev-vdW-DF2's vibrations. The atoms condense by their elements' measured enthalpies of sublimation (CRC Handbook, 2000), and a compound forms from its elements in rev-vdW-DF2. It has no spin–orbit coupling, whose lowering of a heavy atom would put deposition further downhill. No rate or simulation uses it. Against the tabulated enthalpies of 12 reductions of gaseous halides and oxides by H₂, the mean absolute error was 0.46 eV (20% of the mean size) in ωB97M-V, 0.55 (23%) in ωB97M(2) and 0.35 (15%) in CCSD(T). So ωB97M-V missed our pass mark (0.5 eV and 15%). On the 26 reactions by which the slabs' methods were checked, the mean absolute error was 0.72 eV (21% of the mean size) in ωB97M-V, 0.85 (25%) in ωB97M(2) and 0.32 (9.4%) in CCSD(T). On the 3 that burn ligands, the mean absolute error was 1.68 eV (2.7% of the mean size) in ωB97M-V, 1.68 (2.7%) in ωB97M(2) and 0.32 (2.1%) in CCSD(T) (on the 1 that gave a value). No scored case had Rh or Ir.", "enthalpy_at_25_°C_eV": {"CCSD(T)": -9.6, "ωB97M-V": -10.42, "ωB97M(2)": -9.68}}}, "doses": [{"dose": "Rh(CH2CHCH2)3", "sum": "Rh(CH2CHCH2)3(g) → Rh(s) + 6 H2(g) + 3 CHC* + 3 C*", "steps": [{"step": "Rh(CH2CHCH2)3(g) → Rh(CH2CHCH2)3*", "rev-vdW-DF2": [-4.21, 0.0, 3.7, 3.7, 3.7], "r²SCAN+rVV10": [-4.93, 0.0, 3.7, 3.7, 3.7], "optB88-vdW": [-4.09, 0.0, 3.7, 3.7, 3.7], "RPBE": [-1.49, 0.0, 3.7, 3.7, 3.7]}, {"step": "Rh(CH2CHCH2)3* → Rh(CH2CHCH2)2(CH2CHCH)* + H*", "rev-vdW-DF2": [-0.49, 0.24, 11.5, 11.8, 12.0], "r²SCAN+rVV10": [-0.62, 0.24, 11.5, 11.8, 12.1], "optB88-vdW": [-0.44, 0.27, 11.2, 11.6, 11.8], "RPBE": [-0.33, 0.27, 11.2, 11.6, 11.8], "bonds_at_the_saddle": "C–H 1.59 Å", "log10_prefactor": 13.9}, {"step": "Rh(CH2CHCH2)2(CH2CHCH)* → Rh(CH2CHCH2)2* + CH2CHCH*", "rev-vdW-DF2": [-0.37, 0.18, 11.3, 11.6, 11.9], "r²SCAN+rVV10": [-0.47, 0.18, 11.3, 11.6, 11.9], "optB88-vdW": [-0.29, 0.17, 11.3, 11.7, 11.9], "RPBE": [-0.46, 0.16, 11.5, 11.8, 12.0], "bonds_at_the_saddle": "Rh–C 2.52 Å", "log10_prefactor": 13.2}, {"step": "Rh(CH2CHCH2)2* → Rh(CH2CHCH2)(CH2CHCH)* + H*", "rev-vdW-DF2": [-0.2, 0.41, 9.6, 10.3, 10.7], "r²SCAN+rVV10": [-0.2, 0.42, 9.5, 10.2, 10.6], "optB88-vdW": [-0.21, 0.43, 9.4, 10.1, 10.6], "RPBE": [-0.09, 0.44, 9.3, 10.0, 10.5], "bonds_at_the_saddle": "C–H 1.61 Å", "log10_prefactor": 13.8}, {"step": "Rh(CH2CHCH2)(CH2CHCH)* → Rh(CH2CHCH2)* + CH2CHCH*", "rev-vdW-DF2": [0.01, 0.22, 10.2, 10.6, 11.0], "r²SCAN+rVV10": [-0.03, 0.24, 10.0, 10.5, 10.9], "optB88-vdW": [0.03, 0.2, 10.4, 10.8, 11.1], "RPBE": [-0.03, 0.09, 11.6, 11.8, 12.0], "bonds_at_the_saddle": "Rh–C 2.51 Å", "log10_prefactor": 12.6}, {"step": "Rh(CH2CHCH2)* → Rh* + CH2CHCH2*", "rev-vdW-DF2": [-0.09, 0.22, 10.6, 11.0, 11.3], "r²SCAN+rVV10": [-0.12, 0.18, 11.0, 11.3, 11.5], "optB88-vdW": [-0.08, 0.24, 10.4, 10.8, 11.1], "RPBE": [-0.03, 0.35, 9.2, 9.8, 10.3], "bonds_at_the_saddle": "Rh–C 3.46 Å", "log10_prefactor": 12.9}, {"step": "CH2CHCH2* → CH2CHCH* + H*", "rev-vdW-DF2": [-0.13, 0.35, 10.2, 10.6, 10.9], "r²SCAN+rVV10": [-0.21, 0.31, 10.6, 10.9, 11.2], "optB88-vdW": [-0.04, 0.44, 9.2, 9.8, 10.2], "RPBE": [0.02, 0.48, 8.7, 9.4, 9.9], "bonds_at_the_saddle": "C–H 1.62 Å", "log10_prefactor": 13.7}, {"step": "CH2CHCH* → CH2CCH* + H*", "times": "3", "rev-vdW-DF2": [-0.34, 0.24, 11.4, 11.7, 11.9], "r²SCAN+rVV10": [-0.38, 0.25, 11.3, 11.6, 11.8], "optB88-vdW": [-0.31, 0.29, 10.9, 11.3, 11.6], "RPBE": [-0.32, 0.26, 11.2, 11.5, 11.8], "bonds_at_the_saddle": "C–H 1.56 Å", "log10_prefactor": 13.8}, {"step": "CH2CCH* → CHCCH* + H*", "times": "3", "rev-vdW-DF2": [0.21, 0.82, 6.1, 7.3, 8.2], "r²SCAN+rVV10": [0.14, 0.79, 6.4, 7.6, 8.5], "optB88-vdW": [0.29, 0.93, 4.9, 6.4, 7.4], "RPBE": [0.32, 0.93, 4.9, 6.4, 7.4], "bonds_at_the_saddle": "C–H 1.43 Å", "log10_prefactor": 14.6}, {"step": "CHCCH* → CHC* + CH*", "times": "3", "rev-vdW-DF2": [-0.73, 0.86, 4.3, 5.8, 6.9], "r²SCAN+rVV10": [-0.85, 0.86, 4.3, 5.8, 6.9], "optB88-vdW": [-0.63, 0.95, 3.4, 5.1, 6.3], "RPBE": [-0.68, 0.93, 3.6, 5.2, 6.4], "bonds_at_the_saddle": "C–C 1.79 Å", "log10_prefactor": 13.4}, {"step": "CH* → C* + H*", "times": "3", "rev-vdW-DF2": [-0.2, 0.64, 7.6, 8.6, 9.3], "r²SCAN+rVV10": [-0.31, 0.61, 8.0, 9.0, 9.6], "optB88-vdW": [-0.14, 0.74, 6.7, 7.8, 8.7], "RPBE": [-0.11, 0.73, 6.7, 7.9, 8.7], "bonds_at_the_saddle": "C–H 1.39 Å", "log10_prefactor": 14.3}, {"step": "2 H* → H2*, with no saddle by assumption", "times": "6", "note": "Many starts of H2* fell apart as they relaxed on the learned potential PET-MAD, so the simulation lets it split and rejoin with no saddle, beside any path that has one. DFT didn't test that.", "reaction_energy_eV": {"rev-vdW-DF2": 0.99, "r²SCAN+rVV10": 1.2, "optB88-vdW": 0.89, "RPBE": 0.8}}, {"step": "H2* → H2(g)", "times": "6", "rev-vdW-DF2": [0.05, 0.05, 11.3, 11.2, 11.2], "r²SCAN+rVV10": [0.08, 0.08, 11.0, 11.0, 11.0], "optB88-vdW": [0.07, 0.07, 11.1, 11.1, 11.1], "RPBE": [-0.05, 0.0, 12.4, 12.1, 11.9], "log10_prefactor": 11.7}, {"step": "Rh* → Rh(s)", "reaction_energy_eV": {"rev-vdW-DF2": -0.83, "r²SCAN+rVV10": -0.84, "optB88-vdW": -0.76, "RPBE": -0.67}}]}, {"dose": "H2", "sum": "33/2 H2(g) + 3 CHC* + 3 C* → 9 CH4(g)", "steps": [{"step": "H2(g) → H2*", "times": "33/2", "rev-vdW-DF2": [-0.05, 0.0, 5.8, 5.7, 5.7], "r²SCAN+rVV10": [-0.08, 0.0, 5.8, 5.7, 5.7], "optB88-vdW": [-0.07, 0.0, 5.8, 5.7, 5.7], "RPBE": [0.05, 0.05, 5.8, 5.7, 5.7]}, {"step": "H2* → 2 H*, with no saddle by assumption", "times": "33/2", "note": "Many starts of H2* fell apart as they relaxed on the learned potential PET-MAD, so the simulation lets it split and rejoin with no saddle, beside any path that has one. DFT didn't test that.", "reaction_energy_eV": {"rev-vdW-DF2": -0.99, "r²SCAN+rVV10": -1.2, "optB88-vdW": -0.89, "RPBE": -0.8}}, {"step": "CHC* + H* → C2H2*", "times": "3", "rev-vdW-DF2": [-0.09, 0.69, 5.5, 6.8, 7.7], "r²SCAN+rVV10": [0.01, 0.76, 4.8, 6.2, 7.2], "optB88-vdW": [-0.17, 0.69, 5.4, 6.7, 7.7], "RPBE": [-0.16, 0.68, 5.6, 6.9, 7.8], "bonds_at_the_saddle": "C–H 1.54 Å", "log10_prefactor": 12.8}, {"step": "C2H2* → 2 CH*", "times": "3", "rev-vdW-DF2": [-0.55, 1.21, 0.7, 2.9, 4.4], "r²SCAN+rVV10": [-0.67, 1.19, 1.0, 3.1, 4.6], "optB88-vdW": [-0.41, 1.3, -0.3, 2.1, 3.7], "RPBE": [-0.48, 1.25, 0.3, 2.5, 4.1], "bonds_at_the_saddle": "C–C 1.89 Å", "log10_prefactor": 13.5}, {"step": "C* + H* → CH*", "times": "3", "rev-vdW-DF2": [0.2, 0.85, 4.3, 5.8, 6.9], "r²SCAN+rVV10": [0.31, 0.92, 3.6, 5.2, 6.4], "optB88-vdW": [0.14, 0.87, 4.0, 5.6, 6.7], "RPBE": [0.11, 0.84, 4.4, 5.9, 7.0], "bonds_at_the_saddle": "C–H 1.39 Å", "log10_prefactor": 13.3}, {"step": "CH* + H* → CH2*", "times": "9", "rev-vdW-DF2": [0.77, 0.79, 4.3, 5.9, 7.0], "r²SCAN+rVV10": [0.81, 0.84, 3.8, 5.5, 6.7], "optB88-vdW": [0.76, 0.81, 4.3, 5.8, 6.9], "RPBE": [0.74, 0.77, 4.6, 6.1, 7.2], "bonds_at_the_saddle": "C–H 1.42 Å", "log10_prefactor": 12.8}, {"step": "CH2* + H* → CH3*", "times": "9", "rev-vdW-DF2": [0.22, 0.56, 6.2, 7.5, 8.3], "r²SCAN+rVV10": [0.33, 0.67, 5.1, 6.5, 7.5], "optB88-vdW": [0.08, 0.45, 7.4, 8.4, 9.2], "RPBE": [0.04, 0.42, 7.6, 8.6, 9.3], "bonds_at_the_saddle": "C–H 1.66 Å", "log10_prefactor": 12.4}, {"step": "CH3* + H* → CH4*", "times": "9", "rev-vdW-DF2": [0.12, 0.59, 7.1, 8.3, 9.2], "r²SCAN+rVV10": [0.27, 0.69, 6.1, 7.5, 8.4], "optB88-vdW": [0.0, 0.57, 7.4, 8.5, 9.3], "RPBE": [-0.28, 0.46, 8.5, 9.4, 10.1], "bonds_at_the_saddle": "C–H 1.53 Å", "log10_prefactor": 13.5}, {"step": "CH4* → CH4(g)", "times": "9", "rev-vdW-DF2": [0.15, 0.15, 11.0, 11.2, 11.2], "r²SCAN+rVV10": [0.22, 0.22, 10.3, 10.6, 10.7], "optB88-vdW": [0.2, 0.2, 10.6, 10.8, 10.9], "RPBE": [-0.13, 0.0, 13.0, 13.1, 13.1], "log10_prefactor": 12.5}]}]}, "competing_reactions": {"fastest_steps_of_each_reactant_and_ligand": {"Rh(CH2CHCH2)3*": [{"step": "Rh(CH2CHCH2)3* → Rh(CH2CHCH2)2* + CH2CHCH2*", "rev-vdW-DF2": [-0.74, 0.0, 13.0, 13.1, 13.1], "r²SCAN+rVV10": [-0.87, 0.0, 13.0, 13.1, 13.1], "optB88-vdW": [-0.69, 0.04, 12.6, 12.6, 12.6], "RPBE": [-0.81, 0.1, 11.9, 12.0, 12.1], "bonds_at_the_saddle": "Rh–C 2.43 Å", "log10_prefactor": 13.1}, {"step": "Rh(CH2CHCH2)3* → Rh(CH2CHCH2)2(CH2CHCH)* + H*", "values": "as above"}, {"step": "Rh(CH2CHCH2)3* + H* → Rh(CH2CHCH2)2* + CH3CHCH2*", "note": "Its top is the highest of several saddles.", "rev-vdW-DF2": [-0.32, 1.1, 0.6, 2.7, 4.2], "r²SCAN+rVV10": [-0.33, 1.15, 0.1, 2.3, 3.9], "optB88-vdW": [-0.35, 1.15, 0.1, 2.3, 3.9], "RPBE": [-0.59, 1.08, 0.9, 2.9, 4.4], "bonds_at_the_saddle": "Rh–C 2.22 Å, C–H 1.26 Å", "log10_prefactor": 12.5}, {"step": "Rh(CH2CHCH2)3* → Rh(CH2CHCH2)3(g)", "rev-vdW-DF2": [4.21, 4.21, -27.8, -19.8, -14.2], "r²SCAN+rVV10": [4.93, 4.93, -35.5, -26.1, -19.6], "optB88-vdW": [4.09, 4.09, -26.5, -18.7, -13.3], "RPBE": [1.49, 1.49, 1.2, 4.1, 6.2], "log10_prefactor": 17.2}], "H2*": [{"step": "H2* → 2 H*", "note": "Its lowest proposed path had no saddle. Any further barrier is the height of a pose on that path over the lowest one.", "rev-vdW-DF2": [-0.99, 0.01, 12.6, 12.7, 12.8], "r²SCAN+rVV10": [-1.2, 0.03, 12.4, 12.5, 12.6], "optB88-vdW": [-0.89, 0.01, 12.6, 12.7, 12.8], "RPBE": [-0.8, 0.0, 13.0, 13.1, 13.1], "log10_prefactor": 12.8}, {"step": "H2* → H2(g)", "values": "as above"}], "CH2CHCH2*": [{"step": "CH2CHCH2* → CH2CHCH* + H*", "values": "as above"}]}, "the_precursor_alone": {"about": "One dose and purge of the precursor on the clean face at 400 °C, in rev-vdW-DF2's simulation.", "gases_given_off_less_taken_up_per_nm2": {"H2(g)": 10, "Rh(CH2CHCH2)3(g)": -1.4, "C2H2(g)": 0.43}, "left_on_each_nm2": {"C*": 12}, "one_of_its_routes": "Rh(CH2CHCH2)3(g) → Rh(s) + 15/2 H2(g) + 9 C*", "steps": [{"step": "Rh(CH2CHCH2)3(g) → Rh(CH2CHCH2)3*", "values": "as above"}, {"step": "Rh(CH2CHCH2)3* → Rh(CH2CHCH2)2* + CH2CHCH2*, with no saddle by assumption", "note": "Many starts of Rh(CH2CHCH2)3* fell apart as they relaxed on the learned potential PET-MAD, so the simulation lets it split and rejoin with no saddle, beside any path that has one. DFT didn't test that.", "reaction_energy_eV": {"rev-vdW-DF2": -0.74, "r²SCAN+rVV10": -0.87, "optB88-vdW": -0.69, "RPBE": -0.81}}, {"step": "Rh(CH2CHCH2)2* → Rh(CH2CHCH2)* + CH2CHCH2*", "rev-vdW-DF2": [-0.07, 0.28, 10.0, 10.5, 10.9], "r²SCAN+rVV10": [-0.03, 0.33, 9.5, 10.1, 10.5], "optB88-vdW": [-0.14, 0.23, 10.5, 11.0, 11.3], "RPBE": [-0.14, 0.25, 10.3, 10.8, 11.1], "bonds_at_the_saddle": "Rh–C 3.08 Å", "log10_prefactor": 13.0}, {"step": "Rh(CH2CHCH2)* → Rh* + CH2CHCH2*", "values": "as above"}, {"step": "CH2CHCH2* → CH2CHCH* + H*", "times": "3", "values": "as above"}, {"step": "CH2CHCH* → CH2CCH* + H*", "times": "3", "values": "as above"}, {"step": "CH2CCH* → CHCCH* + H*", "times": "3", "values": "as above"}, {"step": "CHCCH* → CHC* + CH*", "times": "3", "values": "as above"}, {"step": "CHC* → C2* + H*", "times": "3", "rev-vdW-DF2": [0.84, 1.5, -1.5, 1.1, 2.9], "r²SCAN+rVV10": [0.73, 1.49, -1.4, 1.2, 3.0], "optB88-vdW": [0.82, 1.49, -1.4, 1.1, 3.0], "RPBE": [0.9, 1.55, -2.1, 0.6, 2.5], "bonds_at_the_saddle": "C–H 1.63 Å", "log10_prefactor": 14.3}, {"step": "C2* → 2 C*", "times": "3", "rev-vdW-DF2": [-1.88, 0.79, 4.3, 5.7, 6.7], "r²SCAN+rVV10": [-2.01, 0.79, 4.3, 5.7, 6.7], "optB88-vdW": [-1.68, 0.91, 3.0, 4.6, 5.8], "RPBE": [-1.75, 0.85, 3.7, 5.2, 6.3], "bonds_at_the_saddle": "C–C 1.80 Å", "log10_prefactor": 12.7}, {"step": "CH* → C* + H*", "times": "3", "values": "as above"}, {"step": "2 H* → H2*, with no saddle by assumption", "times": "15/2", "values": "as above"}, {"step": "H2* → H2(g)", "times": "15/2", "values": "as above"}, {"step": "Rh* → Rh(s)", "values": "as above"}]}, "by_thermodynamics": {"about": "Each reactant's most favourable overall reaction by itself or with the film, whatever its rate, among the calculated solids and this network's gases, by rev-vdW-DF2's free energy at 300 °C.", "Rh(CH2CHCH2)3": {"reaction": "Rh(CH2CHCH2)3(g) → Rh(s) + 21/4 C(s) + 15/4 CH4(g)", "electronic energy, and free energy at 200, 300 and 400 °C with each gas at 1 bar, in eV": {"rev-vdW-DF2": [-5.27, -6.95, -7.27, -7.58], "r²SCAN+rVV10": [-5.4, -7.09, -7.41, -7.71], "optB88-vdW": [-5.31, -6.99, -7.31, -7.62], "RPBE": [-4.77, -6.46, -6.78, -7.08]}, "agreement": "The functionals agree on the sign at 300 °C, where they differ by up to 0.63 eV, or 9% of its mean size."}, "H2": "none"}, "decomposition_in_the_gas": {"method": "Single points in Gaussian bases in our DFT code, on PBE0-D3(BJ) structures, for the single steps that a search with the learned potential OrbMol-v2 found likeliest. Saddles have transition-state theory's rates, and bonds that break without one a ceiling, from rejoining at every collision. The rates are for 10 Pa of the vapour in 100 Pa of N2, and are forward ones alone, so less is lost where the products rejoin. Surfaces, chains and routes of several steps aren't counted, and can be far faster. Against 5 measured rates of silanes' and aluminium alkyls' eliminations at high pressure, the rates were off by a mean factor of 18.1 in ωB97M-V, 19.8 in PBE0-D3(BJ) and 86.0 in r²SCAN-D4. As free-energy barriers, in ωB97M-V, 8 differences between them of over 0.2 eV (0.68 on average) were 29% off, and 100% had the right sign. So ωB97M-V missed our pass mark (tenfold, with differences under 50% off and 85% right in sign). No transition metal's rate was checked, nor the slowing at low pressure. These rates aren't in the simulation.", "Rh(CH2CHCH2)3": {"fastest_at_400_°C": "Rh(CH2CHCH2)3 → Rh(CH2CHCH2)2 + CH2CHCH2", "doubts": ["Some of these results are doubtful; see the notes after them."], "log10 of a ceiling on the calculated channels' forward rate per second at 200, 300 and 400 °C": {"ωB97M-V": [-1.8, 1.6, 3.9], "PBE0-D3(BJ)": [-2.3, 1.6, 4.2], "r²SCAN-D4": [-3.0, 1.0, 3.7], "ωB97M(2)": [-7.4, -2.7, 0.6], "CCSD(T)": [-5.3, -1.0, 2.1]}, "notes_on_the_results": {"doubts": ["The total lacks Rh(CH2CHCH2)3 → RhH(CH2CHCH2)2 + CH2CCH2, which has no rate but may be faster.", "ωB97M-V's energy of Rh(CH2CHCH2)3 → Rh(CH2CHCH2)2 + CH2CHCH2 is 34 kJ/mol below CCSD(T)'s 261 (both electronic), so the main value is unsure.", "The energy of Rh(CH2CHCH2)3 → Rh(CH2CHCH2)2 + CH2CHCH2 by ωB97M(2) lies 51 kJ/mol outside the other functionals' 221 to 227 (all electronic). Either side may be wrong."]}}, "H2": {"fastest_at_400_°C": "H2 → 2 H", "log10 of a ceiling on the calculated channels' forward rate per second at 200, 300 and 400 °C": {"ωB97M-V": [-39.8, -31.6, -25.8], "PBE0-D3(BJ)": [-38.0, -30.1, -24.5], "r²SCAN-D4": [-39.4, -31.3, -25.6], "ωB97M(2)": [-39.8, -31.6, -25.8], "CCSD(T)": [-40.2, -31.9, -26.1]}}}}, "simulated_growth": {"about": "Simulated every 25 °C. Growth is the metal's atoms a nm² in the last cycle, and counts from 0.15. It's unlimited, as in chemical vapour deposition, if it's over 30 or if a dose of the precursor by itself still deposits over a quarter as much after 200 to 1,900 s of it, on the shared steps, which lack any traps or routes that this cycle's add. That deposit may then still be changing, by tenfold or more. What one reactant deposits otherwise is named at about that share, and etching is a net loss of the metal. Such rates assume an endless supply of gas. Self-limited growth needn't be saturated, since the cycle may clear the residues that stop a reactant by itself. A window is where growth is self-limited, the metal's share of the deposit is within 9 at.% of the film's, the precursor doesn't go on depositing with its residues, and no foreign solid is named. One is named only if it's favoured at the end of every dose (in unlimited growth, of the precursor's), among the elements and the incomplete set of compounds, nearly all binary, that were calculated. The face also has to hold over one atom a nm² of each of its foreign elements, even if only in whole ligands, so a solid may be favoured within a window too. Of several, the one that gains most for each of its atoms is named, though another may be more stable. All four functionals put every checked deposition from a halide, a carbonyl or RuO4 too far uphill, by about half of its enthalpy's mean size, so a lack of growth, or etching, may be false even where they agree.", "doubt": "As the precursor lands, a ligand already lets go of much of its hold on the metal, so its binding includes that, and its first barriers aren't those of the whole molecule. Whether a search finds such a form is partly chance, and can make similar precursors' binding differ by over 2 eV. The precursor's carbon has no sink in the model's main runs, so any that stays shuts the face, and limits the growth by assumption. A lack of deposition by the precursor alone, or a window's upper end, is therefore no sign that it's stable. In the other limit, if its carbon can also become graphite with no barrier, which may be too easy, the precursor alone first goes on depositing at 200 °C in rev-vdW-DF2. Only bare C atoms and chains become graphite, so any other fragments can jam the face, and delay that by over 100 K. Near or below the simulated amounts of C*, DFT's layers rebuild the face or react, so their saturation is unsure, and a real face may go on reacting. Whether rev-vdW-DF2 has a window rests on which adsorbates are assumed to crowd each other.", "rev-vdW-DF2": {"outcomes": {"50 °C": "self-limited growth", "75 to 100 °C": "no growth of Rh", "125 to 650 °C": "self-limited growth"}, "°C": [100, 150, 200, 250, 300, 350, 400], "Rh in a cycle": [0.12, 0.31, 0.6, 0.7, 0.71, 0.7, 0.68], "Rh from the precursor alone, with no sink for its carbon": [0, 0, 0, 0, 0, 0, 0], "Rh from the precursor alone, if its residues can form solids, and its carbon graphite, with no barrier": [0, 0.0082, 0.92, 5.9, 56, 530, 3700], "still_changing_in_the_last_cycle": "50 to 75 °C", "earlier_cycles_that_did_grow_where_the_last_doesn't,_if_ten_or_more": {"75 °C": 18, "100 °C": 13}, "C left in broken ligands by its first dose": [13, 13, 13, 13, 13, 12, 12]}, "r²SCAN+rVV10": {"outcomes": {"50 °C": "self-limited growth", "75 to 100 °C": "no growth of Rh", "125 to 650 °C": "self-limited growth"}, "°C": [100, 150, 200, 250, 300, 350, 400], "Rh in a cycle": [0.065, 0.29, 0.66, 0.81, 0.87, 0.88, 0.85], "Rh from the precursor alone, with no sink for its carbon": [0, 0, 0, 0, 0, 0, 0], "Rh from the precursor alone, if its residues can form solids, and its carbon graphite, with no barrier": [0, 0.011, 0.67, 6.7, 66, 610, 4200], "still_changing_in_the_last_cycle": "50 to 75 °C", "earlier_cycles_that_did_grow_where_the_last_doesn't,_if_ten_or_more": {"75 °C": 75, "100 °C": 12}, "C left in broken ligands by its first dose": [13, 13, 13, 13, 13, 13, 12]}, "optB88-vdW": {"outcomes": {"50 to 75 °C": "self-limited growth", "100 to 150 °C": "no growth of Rh", "175 to 650 °C": "self-limited growth, with solid C favoured"}, "°C": [100, 150, 200, 250, 300, 350, 400], "Rh in a cycle": [0.017, 0.043, 0.56, 0.84, 0.89, 0.85, 0.79], "Rh from the precursor alone, with no sink for its carbon": [0, 0, 0, 0, 0, 0, 0], "Rh from the precursor alone, if its residues can form solids, and its carbon graphite, with no barrier": [0.012, 0.01, 0.73, 6.6, 64, 600, 4200], "still_changing_in_the_last_cycle": "75 to 100 °C", "earlier_cycles_that_did_grow_where_the_last_doesn't,_if_ten_or_more": {"100 °C": 32}, "C left in broken ligands by its first dose": [13, 13, 13, 13, 13, 12, 12]}, "RPBE": {"outcomes": {"50 to 650 °C": "no growth of Rh, with solid C favoured"}, "°C": [100, 150, 200, 250, 300, 350, 400], "Rh in a cycle": [0.0081, 0.039, 0.023, 0.021, 0.02, 0.016, 0.013], "Rh from the precursor alone, with no sink for its carbon": [0, 0, 0, 0, 0, 0, 0], "Rh from the precursor alone, if its residues can form solids, and its carbon graphite, with no barrier": [0, 0, 0.26, 3.8, 30, 360, 1900], "still_changing_in_the_last_cycle": "50 °C", "earlier_cycles_that_did_grow_where_the_last_doesn't,_if_ten_or_more": {"50 °C": 57}, "C left in broken ligands by its first dose": [10, 10, 10, 10, 9.2, 8.6, 8.2], "at_400_°C_where_the_cycles_give_no_growth": {"left_on_each_nm2": {"C*": 6.8}, "most_limiting_step": "CH3* + H* → CH4*, in the dose and purge of H2. Its barrier on the bare face is 0.46 eV. Made ten times faster both ways, it raises the growth a few cycles later from 0.013 to 0.08, the most of 22 tried that pile up no residue. Over the last 20 of 200 more cycles the mean growth is 0.08 with that haste, and 0.013 without."}}, "rev-vdW-DF2, if every adsorbate crowds every other": {"50 °C": "self-limited growth, with solid C favoured", "75 to 100 °C": "no growth of Rh, with solid C favoured", "125 to 475 °C": "self-limited growth, with solid C favoured", "500 to 650 °C": "self-limited growth"}}, "one_simulated_cycle": {"about": "Cycle 5 of rev-vdW-DF2's simulation at 250 °C, on each nm². Only the largest amounts are given.", "doses": [{"dose": "Rh(CH2CHCH2)3", "gases_given_off_less_taken_up": {"H2(g)": 4.2, "Rh(CH2CHCH2)3(g)": -0.7}, "left_after_its_purge": {"C*": 8.4, "CHC*": 2.1}}, {"dose": "H2", "gases_given_off_less_taken_up": {"H2(g)": -9.1, "CH4(g)": 3.9, "C2H4(g)": 1.2}, "left_after_its_purge": {"C*": 6.3}}]}, "simulated_window_up_to_400_°C": {"rev-vdW-DF2": "50 and 125 to 400 °C", "r²SCAN+rVV10": "50 and 125 to 400 °C", "optB88-vdW": "50 to 75 °C", "RPBE": "none", "agreement": "The functionals disagree on whether there is one.", "rev-vdW-DF2, if every adsorbate crowds every other": "none", "what the precursor's own deposition leaves of each window if its carbon can also become graphite with no barrier": {"rev-vdW-DF2": "50 and 125 to 175 °C", "r²SCAN+rVV10": "50 and 125 to 175 °C", "optB88-vdW": "50 to 75 °C"}, "caveat": "Within rev-vdW-DF2's window, a long dose of the precursor by itself favours solid C. It might go on decomposing on that solid, which the model can't show, so a real window may end far lower.", "solids_within_a_cycle": "At 250 °C rev-vdW-DF2 favours solid C after Rh(CH2CHCH2)3, by 0.79 eV an atom. The model keeps such atoms on top, for another dose to remove, so a real film may be less pure, or that solid.", "self-limited growth, without the window's other conditions": {"rev-vdW-DF2": "50 and 125 to 400 °C", "r²SCAN+rVV10": "50 and 125 to 400 °C", "optB88-vdW": "50 to 75 and 175 to 400 °C", "RPBE": "none"}}}